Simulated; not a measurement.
{"title": "A matched pair for the selective deposition of Ru: Ru(cymene)(chd), with BuSH as the inhibitor, on Ru(0001) and on SiOCH", "precursor": "Ru(cymene)(chd) [(1,3-cyclohexadiene)(p-cymene)ruthenium]", "inhibitor": "BuSH [butanethiol]", "co-reactant": "H₂ [hydrogen]", "series": ["Selective deposition: each precursor, after BuSH [butanethiol], on two surfaces. The first is bare Ru(0001), and the second is methylated amorphous SiO₂ (a model of SiOCH), with 2.8 Si–CH₃ and 1.4 OH per nm²", "Selective deposition: Ru(cymene)(chd) [(1,3-cyclohexadiene)(p-cymene)ruthenium], after each inhibitor, on two surfaces. The first is bare Ru(0001), and the second is methylated amorphous SiO₂ (a model of SiOCH), with 2.8 Si–CH₃ and 1.4 OH per nm²"], "method": "Plane-wave PAW DFT, on periodic slabs. Learned potentials quenched any glass and proposed the poses and paths, and r²SCAN+rVV10 refined the lowest, so it gives the structures, bond lengths and charges. The other functionals' energies are single points on those structures, with hybrids only where the slab has a gap. A lower pose or path may exist, and only a few sorts of first reaction were searched. On a layer those were up to three sorts at what is left of the surface, and one attack on the inhibitor.", "known_errors": "Such calculations failed our test of whether they predict a measured selectivity. A kinetic rule, which we fixed beforehand, turned their energies into a call of growth on one surface, on the other, or with no selectivity. It was right for 22 of 50 published cases (44%), where always saying “no selectivity” is right for 25. Of the 25 selective cases it got 6 and had 3 backwards, and it called 9 of the other 25 selective. Where all the functionals agreed it was right for 19 of 38. On 24 further cases it got 11, as does that same guess. This tests the slabs, the energies and that rule together, and says nothing of any one energy's accuracy. The simpler comparisons of rates that are given here weren't tested themselves, and neither they nor the methods' agreement should be read as a forecast of whether or where a film grows. Each surface is one small, ideal patch, which is taken to stay as it is. A rate is that of the most reactive site that was found, however scarce, so a face with few such sites can seem as reactive as one with many. Steps, grain boundaries, dirt, later reactions, the precursor's decomposition in the gas and the growth of nuclei are left out, so a ratio of first steps' rates isn't a film's selectivity. This method's transition states missed our check against measurements: r²SCAN+rVV10 put 18 of 19, mostly of small molecules on silicon and metals, lower against the gas than experiments do, and was off by 0.38 eV on average (76% of their mean size, or 3.7 decades in a rate at 250 °C), and rev-vdW-DF2 by 0.30 eV (59%). A second check judged r²SCAN+rVV10's mean errors by pass marks that we fixed beforehand. Its measurements are mostly of small molecules, and its desorptions mostly of weakly bound ones, near 200 K. The 55 free-energy barriers to desorption from metals were 22% off, mostly too high, which passes, but is no better than guessing one value for all (rev-vdW-DF2 was 30% off, mostly too low, and misses). Without Au and Ag r²SCAN+rVV10's error is 32%, which would miss. The 31 on bare oxides and graphite were 18% off, which passes (rev-vdW-DF2 was 29% off, and misses). The 20 prefactors of desorption were 1.5 decades off, mostly too high, which only just passes, but is no better than guessing one value for all. The 16 free-energy barriers to a first reaction on metals were 26% off, mostly too low, which misses (rev-vdW-DF2 was 26% off, mostly too low, and misses). The 14 free-energy barriers to a layer's decomposition on metals were 51% off, mostly too high, which misses, and is no better than guessing one value for all (rev-vdW-DF2 was 50% off, and misses). The worst was four times too high, in a perfect layer that left its fragments no free site, and 3 more layers gave no value. The 10 chances that a precursor reacts at a collision were 4.2 decades off, too high in 8, which misses, and is no better than guessing one value for all (rev-vdW-DF2 was 4.0 decades off, too high in 8, and misses). About half of those references are our estimates from the dose that saturates a face, whereas the calculation is for its best site. The 12 chances that H₂ or CH₄ reacts at a collision with a metal were 1.6 decades off, too high in 12, which passes (rev-vdW-DF2 was 1.0 decades off, too high in 10, and passes). The 43 full layers' densities were 27% off, which misses. On metals the outcome was right for 42 of 43 molecules that react on heating, and 18 of 27 that leave whole, which misses. Another 5 of its slowest cases hadn't ended. No rate was checked for a precursor of Mo, Ru or Hf, on a native oxide, or for any precursor on a layer. The SiOCH slab may not be in its lowest form. ", "definitions": "Energies are electronic ones, in eV, with no zero-point term. A binding energy, a top and a reaction energy count from the surface and the molecule apart, and are negative where they lie lower. A reaction's top is its highest saddle, or what stands in for one, and its products may lie higher still. Its barrier is that top above the whole molecule's bound state, as it's given. No barrier was searched between that state and the gas or a path's start, so the desorption barrier is taken as the binding's size. A reaction's values are those of the site where its path was followed, and its product may lie lower at another. A table of the fastest reaction's rates takes each method's own fastest at each temperature. But on a layer each reaction's way in from the gas was followed too, and gives the top where it's the harder step. A layer's loss counts from the intact layer, with any co-reactant apart. It's that of one of the better-held molecules, so a weaker one may go sooner, and the last ones later. A method that has no value for it is given r²SCAN+rVV10's in the fates. Those and the uptakes are a freshly dosed layer's, before any co-reactant. A star marks what is bound to the surface, and ·H a molecule or ligand that has taken up a hydrogen.", "rates": {"about": "Rates are by transition-state theory, from each named method's energies on r²SCAN+rVV10's structures, with a value for each temperature. The spread is the range of the methods' logarithms. rev-vdW-DF2 and optB88-vdW are close kin, so their agreement shows little. Gases are ideal, with their translation, rigid rotation, symmetry number and spin. Calculated vibrations are r²SCAN+rVV10's harmonic ones, of the whole molecule and of the surface's light atoms that it engages. A small imaginary one counts as real, and any under 50 cm⁻¹ is raised to that. Estimated vibrations come from a rule of ours, which turns a gas's rigid motions into soft vibrations and is fitted to calculated ones, so their prefactors are only typical ones. On 919 calculated states, most of them outside that fit, it misses the free energy's thermal part by 12% on average (about 13-fold in a rate at 280 °C), and by far more with bulky ligands, so it's shifted to match a like calculated state where there is one. For a bulky precursor that is bonded or reacting on an insulator's layer, that shift instead comes from fits of ours to how tightly its structure is held, made on about 4,000 calculated states. With each face left out in turn, they miss those states' thermal part by 5% on average (about threefold in a rate at 250 °C). They're less sure in the most crowded states, and at a top that is no saddle. On a conductor's layer the same fits are used, and are less sure, since they were made on insulators. They're corrected there by half of their mean miss on the clean face, for that precursor or else for others. Every site is taken to cover 0.2 nm², to match the calculated one, to ignore its neighbours and to trap each molecule that strikes it while it's empty. Desorption follows from that by detailed balance. “At once” marks a constant over kT/h, about 10¹³ s⁻¹, where this theory fails and no spread is given. A reaction's rate is how fast an unreacted site is converted for good, if that were its only reaction. A product can fall back until its by-product leaves, or until a further step uses it up, which is assumed to take a second. Only the time that a site spends unreacted is counted, so a rate can exceed that step's. A layer's group that leaves as a molecule counts as lost only once it's in the gas. An H atom that splits off an arriving molecule on a metal is assumed not to return. The rate includes the wait for a molecule, so it can't exceed the collisions, and methods that all reach that limit may still differ on the barrier. Tunnelling, other conformers and a weakly bound molecule's free gliding are left out, so the spread isn't the whole error. These are single steps on an ideal face, and not rates of growth.", "celsius": [150, 250, 350], "pressures_Pa": {"precursor": 10, "inhibitor": 100, "co-reactant": 100}}, "surfaces": {"Ru(0001)": {"is": "bare Ru(0001)", "work_function_eV": {"r²SCAN+rVV10": 5.15}}, "SiOCH": {"is": "methylated amorphous SiO₂ (a model of SiOCH), with 2.8 Si–CH₃ and 1.4 OH per nm²", "note": "This is one patch of 1.5 nm² of one glass, whose sites differ from each other and from other patches'. It has strained small rings, and hollows about 5 Å deep. Its methyls are all on top, where a real low-k film also has them inside, and often pores.", "slab's_band_edges_from_the_vacuum_eV": {"r²SCAN+rVV10": {"highest_filled": -7.73, "lowest_empty": -1.43}, "HSE06-D3(BJ)": {"highest_filled": -8.57, "lowest_empty": -1.24}}}}, "precursor_on_the_clean_surfaces": {"SiOCH": {"cell": "1.45 nm², 109 atoms before the gas, 1×1 k-points and 540 eV", "doubts": ["Some of these results are doubtful; see the notes after them."], "whole_molecule": {"held_by": "no bond or hydrogen bond, going by distances", "shortest_distances_Å": {"its Ru to the face's H": 2.81}, "bader_charge_of_the_bound_molecule_e": 0.04, "binding_energy_eV": {"r²SCAN+rVV10": -0.93, "rev-vdW-DF2": -0.79, "optB88-vdW": -1.23, "HSE06-D3(BJ)": -1.02, "ωB97M-V": -1.08, "spread": "0.44 eV (47%)"}, "vibrations": "calculated", "desorption": {"log10_prefactor_per_second_at_250_C": 19.1, "log10_rate_constant_per_second": {"r²SCAN+rVV10": [9.4, 11.3, 12.5], "rev-vdW-DF2": [11.0, 12.6, "at once"], "optB88-vdW": [5.9, 8.4, 10.1], "HSE06-D3(BJ)": [8.3, 10.4, 11.8], "ωB97M-V": [7.6, 9.8, 11.3], "spread": [5.1, 4.2, null]}}}, "fastest_reaction_by_r²SCAN+rVV10_at_250_C": {"equation": "O–H* + Ru(cymene)(chd) → O–Ru(cymene)(chd·H)*", "doubts": ["Some of these results are doubtful; see the notes after them."], "sort": "addition of the face's O–H to its chd ligand and its Ru", "lengths_at_its_top_Å": {"O–H, parting": 1.87, "H–C, forming": 1.14, "Ru–O, forming": 2.92}, "bader_charge_of_the_gas's_atoms_at_its_end_e": 0.72, "vibrations": "calculated", "log10_prefactor_per_second_at_250_C": 12.0, "notes_on_the_results": {"doubts": ["By r²SCAN+rVV10 at 250 °C its product mostly falls back, so its rate rests on the assumed further step, and would be higher if that is quicker."]}}, "other_reactions": [{"equation": "O–H* + Ru(cymene)(chd) → O–Ru(chd)(cymene·H)*", "notes_on_the_results": {"doubts": ["At 250 °C its product mostly falls back.", "A path with a saddle 0.11 eV lower was passed over, for its poorer product or its other stages."]}}, {"equation": "Ru(cymene)(chd) → Ru(cymene)* + chd", "doubts": ["Some of these results are doubtful; see the notes after them."], "r²SCAN+rVV10": {"reaction_energy_with_the_by_product_in_the_gas_eV": 3.01}, "notes_on_the_results": {"doubts": ["Its saddle is that of one stage of the reaction, and wasn't joined to the reactants and the product, so a higher one may lie on the way."]}}], "notes_on_the_results": {"doubts": ["D3's coefficients for Ru switch near these structures, by a step of about 0.13 eV for each such atom, so HSE06-D3(BJ)'s values are less sure."]}}}, "inhibitor_on_the_clean_surfaces": {"Ru(0001)": {"cell": "1.01 nm², 64 atoms before the gas, 3×3 k-points and 510 eV", "whole_molecule": {"held_by": "2 bonds between its S and the face's Ru", "shortest_distances_Å": {"its S to the face's Ru": 2.3}, "bader_charge_of_the_bound_molecule_e": -0.01, "binding_energy_eV": {"r²SCAN+rVV10": -2.08, "rev-vdW-DF2": -1.77, "optB88-vdW": -1.71, "spread": "0.37 eV (18%)"}, "vibrations": "calculated", "desorption": {"log10_prefactor_per_second_at_250_C": 18.3, "log10_rate_constant_per_second": {"r²SCAN+rVV10": [-5.8, -1.2, 1.9], "rev-vdW-DF2": [-2.1, 1.8, 4.5], "optB88-vdW": [-1.4, 2.4, 4.9], "spread": [4.4, 3.6, 3.0]}}}, "fastest_reaction_by_r²SCAN+rVV10_at_250_C": {"equation": "BuSH → SBu* + H*, by S–H scission", "sort": "scission of its S–H bond", "lengths_at_its_top_Å": {"S–H, parting": 1.4}, "bader_charge_of_the_gas's_atoms_at_its_end_e": -0.54, "reaction_energy_eV": {"r²SCAN+rVV10": -3.55, "rev-vdW-DF2": -3.14, "optB88-vdW": -3.02, "spread": "0.53 eV (15%)"}, "vibrations": "calculated", "log10_prefactor_per_second_at_250_C": 12.3}, "other_reactions": [{"equation": "BuSH → C₄H₉S* + H*, by C–H scission", "doubts": ["Some of these results are doubtful; see the notes after them."], "r²SCAN+rVV10": {"reaction_energy_eV": -2.51}, "notes_on_the_results": {"doubts": ["Its reaction energy is that of a lower form of the product, to which no way was calculated."]}}]}, "SiOCH": {"cell": "1.45 nm², 109 atoms before the gas, 1×1 k-points and 540 eV", "whole_molecule": {"held_by": "1 hydrogen bond between its S and the face's H and 1 hydrogen bond between its H and the face's O", "shortest_distances_Å": {"its S to the face's H": 2.22, "its H to the face's O": 2.27}, "bader_charge_of_the_bound_molecule_e": 0.06, "binding_energy_eV": {"r²SCAN+rVV10": -0.76, "rev-vdW-DF2": -0.75, "optB88-vdW": -0.96, "HSE06-D3(BJ)": -0.87, "ωB97M-V": -0.77, "spread": "0.21 eV (28%)"}, "vibrations": "calculated", "desorption": {"log10_prefactor_per_second_at_250_C": 16.9, "log10_rate_constant_per_second": {"r²SCAN+rVV10": [9.3, 10.8, 11.7], "rev-vdW-DF2": [9.4, 10.8, 11.8], "optB88-vdW": [6.8, 8.8, 10.1], "HSE06-D3(BJ)": [7.9, 9.6, 10.8], "ωB97M-V": [9.1, 10.6, 11.6], "spread": [2.6, 2.0, 1.7]}}}, "fastest_reaction_by_r²SCAN+rVV10_at_250_C": {"equation": "OH* + BuSH → SBu* + H₂O", "sort": "condensation of its S–H with the face's O–H group", "lengths_at_its_top_Å": {"S–H, parting": 1.76, "Si–O, parting": 1.8, "H–O, forming": 1.11, "Si–S, forming": 2.4}, "reaction_energy_with_the_by_product_in_the_gas_eV": {"r²SCAN+rVV10": 0.29, "rev-vdW-DF2": 0.25, "optB88-vdW": 0.14, "HSE06-D3(BJ)": 0.13, "ωB97M-V": 0.24, "spread": "0.16 eV (55%)"}, "desorption_barrier_of_the_by_product_eV": {"r²SCAN+rVV10": 0.32, "rev-vdW-DF2": 0.26, "optB88-vdW": 0.31, "HSE06-D3(BJ)": 0.26, "ωB97M-V": 0.28, "spread": "0.06 eV (19%)"}, "vibrations": "calculated and estimated", "log10_prefactor_per_second_at_250_C": 11.5}, "other_reactions": [{"equation": "BuSH → SBu* + H*, by S–H scission, opening one of the face's Si–O bonds", "r²SCAN+rVV10": {"reaction_energy_eV": -0.4}, "notes_on_the_results": {"doubts": ["At 250 °C its product mostly falls back."]}}]}}, "inhibitor_layers": {"Ru(0001)": {"form": "a layer of C₄H₉S from BuSH, held by S–Ru bonds (BuSH → C₄H₉S* + ½ H₂)", "molecules_in_the_cell": 9, "molecules_per_nm2": 5.7, "height_Å": 7.7, "bonds_to_the_face": {"S–Ru": {"for_each_molecule": 2.8, "mean_Å": 2.37}}, "share_of_the_face_hidden_from_above": 0.99, "widest_opening_from_above_Å": 0.2, "widest_opening_with_one_missing_Å": 2.3, "energy_of_adding_the_first_eV": {"r²SCAN+rVV10": -2.93, "rev-vdW-DF2": -2.64, "optB88-vdW": -2.6, "spread": "0.33 eV (11%)"}, "loss_by_heat": {"equation": "C₄H₉S* → C₄H₉* + S*", "doubts": ["Some of these results are doubtful; see the notes after them."], "reaction_energy_eV": {"r²SCAN+rVV10": 0.16, "rev-vdW-DF2": 0.11, "optB88-vdW": 0.09, "spread": "0.07 eV (44%)"}, "vibrations": "calculated and estimated", "log10_rate_of_crossing_its_top_per_molecule_per_second": {"r²SCAN+rVV10": [4.7, 6.3, 7.4], "rev-vdW-DF2": [5.4, 6.8, 7.8], "optB88-vdW": [5.0, 6.5, 7.6], "spread": [0.7, 0.5, 0.4]}, "notes_on_the_results": {"doubts": ["By r²SCAN+rVV10 at 250 °C its product mostly falls back, so its rate of crossing is an upper limit on its decomposing by this path.", "In C₄H₉S* → C₄H₉* + S* nothing was followed to the gas. Its products were reached by no joined path, and may still lie far above their lowest places. So the molecule may decompose nearly as fast as it crosses that top.", "Its reaction energy is that of a lower form of the product, to which no way was calculated.", "The layer is crowded, in that its weakest molecule gains 1.0 eV less than a lone one in r²SCAN+rVV10. Any one molecule's loss can relieve that, so a fast loss may only thin the layer.", "Some states of C₄H₉S* → C₄H₈ + SH* were found at another of the layer's molecules than its first path, so the atoms that are listed for those may be a bystander's."]}}, "loss_by_H₂": {"equation": "C₄H₉S* + H₂ → BuSH + H*", "doubts": ["Some of these results are doubtful; see the notes after them."], "note": "In r²SCAN+rVV10 its top is crossed far faster than this, and the rate is set by the escape of what leaves.", "reaction_energy_with_the_by_product_adsorbed_eV": {"r²SCAN+rVV10": 0.46, "rev-vdW-DF2": 0.58, "optB88-vdW": 0.65, "spread": "0.19 eV (41%)"}, "reaction_energy_with_the_by_product_in_the_gas_eV": {"r²SCAN+rVV10": 1.57, "rev-vdW-DF2": 1.49, "optB88-vdW": 1.74, "spread": "0.25 eV (16%)"}, "vibrations": "calculated", "log10_rate_per_molecule_per_second": {"r²SCAN+rVV10": [-9.5, -5.2, -2.9], "rev-vdW-DF2": [-7.8, -4.5, -2.4], "optB88-vdW": [-10.8, -6.9, -4.3], "spread": [3.0, 2.4, 1.9]}, "notes_on_the_results": {"doubts": ["Another proposed path, which might be lower, came to nothing in DFT.", "A stretch of its way has no located saddle, and a higher one may lie there.", "Its saddle is very loose, or another motion's.", "This is of H₂'s binding. No bound state of the whole molecule was found.", "The layer is crowded, in that its weakest molecule gains 1.0 eV less than a lone one in r²SCAN+rVV10. Any one molecule's loss can relieve that, so a fast loss may only thin the layer."]}}}, "SiOCH": {"no_layer": "No layer was built, since by r²SCAN+rVV10 the whole molecule leaves within a second even at 100 °C, and no reaction that was found would leave a lasting product within an hour at 1 kPa and up to 400 °C."}}, "precursor_on_a_full_layer": {"Ru(0001)": {"note": "These take the layer as given, though r²SCAN+rVV10 doesn't show it to stay at 150 or 250 or 350 °C.", "whole_molecule": {"held_by": "no bond or hydrogen bond, going by distances", "shortest_distances_Å": {"its C to an inhibitor's H": 2.61}, "height_of_its_Ru_above_the_undisturbed_layer's_highest_heavy_atom_Å": 3.8, "bader_charge_of_the_bound_molecule_e": 0.01, "binding_energy_eV": {"r²SCAN+rVV10": -0.67, "rev-vdW-DF2": -0.59, "optB88-vdW": -0.89, "spread": "0.30 eV (45%)"}, "vibrations": "estimated", "desorption": {"log10_rate_constant_per_second": {"r²SCAN+rVV10": [12.3, "at once", "at once"], "rev-vdW-DF2": ["at once", "at once", "at once"], "optB88-vdW": [9.6, 11.4, 12.6]}}}}}, "precursor_on_a_layer_with_one_molecule_missing": {"Ru(0001)": {"note": "These take the layer as given, though r²SCAN+rVV10 doesn't show it to stay at 150 or 250 or 350 °C.", "whole_molecule": {"held_by": "no bond or hydrogen bond, going by distances", "shortest_distances_Å": {"its H to an inhibitor's H": 2.14}, "height_of_its_Ru_above_the_undisturbed_layer's_highest_heavy_atom_Å": 2.7, "bader_charge_of_the_bound_molecule_e": 0.01, "binding_energy_eV": {"r²SCAN+rVV10": -0.79, "rev-vdW-DF2": -0.72, "optB88-vdW": -1.08, "spread": "0.36 eV (46%)"}, "vibrations": "estimated", "desorption": {"log10_prefactor_per_second_at_250_C": 18.9, "log10_rate_constant_per_second": {"r²SCAN+rVV10": [10.9, 12.4, "at once"], "rev-vdW-DF2": [11.6, "at once", "at once"], "optB88-vdW": [7.4, 9.6, 11.1], "spread": [4.2, null, null]}}}, "fastest_reaction_by_r²SCAN+rVV10_at_250_C": {"equation": "Ru(cymene)(chd) → C₁₆H₂₁Ru* + H*, by C–H scission", "doubts": ["Some of these results are doubtful; see the notes after them."], "sort": "scission of one of its C–H bonds", "lengths_at_its_top_Å": {"C–H, parting": 1.6}, "reaction_energy_eV": {"r²SCAN+rVV10": -0.14, "rev-vdW-DF2": 0.26, "optB88-vdW": -0.12, "spread": "0.40 eV (286%)"}, "vibrations": "estimated", "log10_prefactor_per_second_at_250_C": 11.4, "notes_on_the_results": {"doubts": ["By r²SCAN+rVV10 at 250 °C its H could return within a second, so its rate holds only if that H is carried off.", "Its saddle wasn't followed down to the reactants and the products."]}}}}, "comparison": {"about": "These are calculated steps on ideal slabs, and no forecast of whether or where a film grows, even where the methods agree. A rule that we built on such steps called 22 of 50 published cases of selective deposition rightly (44%), where always saying “no selectivity” gets 25. What follows comes from the same states as the rates above. The precursor's uptake is how often an empty site gains it for at least a second. Where the bound molecule stays that long, every collision is assumed to count, less any that a calculated saddle before that state turns back. Otherwise it's the collisions times the chance of its likeliest reaction that leaves its central atom there. It has a range where a product can fall back or carry that atom off, or where the whole molecule, if it ignored its neighbours, would fill most sites but leaves within a second, as the further step that uses that state up takes a second or no time. Where r²SCAN+rVV10 has a by-product leave within that second, its calculated exit is the further step, and gives no range. By our own criterion the inhibitor stays where a lone molecule takes the layer's form within 100 s at 100 Pa, and then can't return to the gas within a second. A form that loses an H to a metal, or an acidic one to a bare metallic nitride's N or a metal's adsorbed O (whose hop to the metal is assumed), stays instead unless it's over 0.2 eV uphill in free energy, with that H adsorbed or gone as H₂ at 0.1 Pa, and always where we lack the H's energy. The layer is then taken to be complete, unless heat removes one of its molecules, or takes one over the top of a scission on a metal (other than a β hydrogen's), within a second, which may only thin it, and the precursor then has no rate. Nor has it where a form that wouldn't last crosses such a top, or loses one of two fragments other than H, sooner than it returns to the gas. Otherwise, where no form stays the surface is taken to be clean, though a few molecules may still break there, and where only another form does, whose layer wasn't calculated, the precursor has no rate. A layer is full by our own cut-off on what a further molecule gains, and a missing molecule's site is as it was before the inhibitor came. Further bonds, cross-links and reactions of a molecule's leftover ligands are left out, and only a few sorts of loss were searched. A form that has given off a by-product is assumed not to return, though on a hydroxylated oxide it might, by taking a neighbouring OH's proton.", "the_inhibitor's_fate": {"Ru(0001)": {"r²SCAN+rVV10": ["thins or decomposes", "thins or decomposes", "thins or decomposes"], "rev-vdW-DF2": ["thins or decomposes", "thins or decomposes", "thins or decomposes"], "optB88-vdW": ["thins or decomposes", "thins or decomposes", "thins or decomposes"]}, "SiOCH": {"r²SCAN+rVV10": ["reacts too slowly to stay", "reacts too slowly to stay", "reacts too slowly to stay"], "rev-vdW-DF2": ["reacts too slowly to stay", "reacts too slowly to stay", "reacts too slowly to stay"], "optB88-vdW": ["reacts too slowly to stay", "reacts too slowly to stay", "reacts too slowly to stay"], "HSE06-D3(BJ)": ["reacts too slowly to stay", "reacts too slowly to stay", "reacts too slowly to stay"], "ωB97M-V": ["reacts too slowly to stay", "reacts too slowly to stay", "reacts too slowly to stay"]}}, "log10_of_the_precursor's_uptake_on_Ru(0001)_over_that_on_SiOCH": {"without the inhibitor": {"r²SCAN+rVV10": ["8.4 to 13.7", "8.2 to 15.0", "8.0 to 15.8"], "rev-vdW-DF2": ["9.8 to 16.1", "9.3 to 16.9", "9.0 to 17.4"], "optB88-vdW": ["5.0 to 10.7", "5.4 to 12.5", "5.7 to 13.7"], "spread": [5.4, 4.4, 3.7]}}, "at_250_C": {"the inhibitor": "By r²SCAN+rVV10, on Ru(0001) the inhibitor thins or decomposes, and on SiOCH it reacts too slowly to stay. On Ru(0001) heat breaks up a better-held molecule of the layer in very roughly 10^-6 s (C₄H₉S* → C₄H₉* + S*, +0.2 eV), though its fragments may rejoin. What that leaves can differ from the calculated gap.", "without the inhibitor": "By r²SCAN+rVV10, on Ru(0001) the precursor binds by 3.4 eV and stays, and is assumed to be taken up at every collision, which is an upper limit, as any barrier on its way in is left out. On Ru(0001) its bound state already has a bond far longer than in the gas, and so is partly reacted. On SiOCH the precursor is taken up by reacting (O–H* + Ru(cymene)(chd) → O–Ru(cymene)(chd·H)*), at under 10^-10 s⁻¹, or at about 10^-4 s⁻¹ if that product, which can fall back, is used up at once. On SiOCH that reaction may have an easier way than the one that is given, so the rate may be too low. Its calculated uptake is at least tenfold faster on Ru(0001) by all 3 methods."}}, "run_times": {"about": "Measured hours of all the calculations that this pair draws on, most of which other records share. A card is a GPU.", "programs": ["dft", "dft", "PET-MAD-S 1.6.0", "dft-python", "simple-dftd3 1.7"], "r²SCAN+rVV10": {"core_hours": 2487.91, "card_hours": 0.55}, "rev-vdW-DF2": {"core_hours": 267.59}, "optB88-vdW": {"core_hours": 309.35}, "HSE06-D3(BJ)": {"core_hours": 0.18, "card_hours": 0.09}, "ωB97M-V": {"core_hours": 0.51, "card_hours": 0.18}, "searches, and other runs": {"core_hours": 1199.64, "card_hours": 0.3}}}